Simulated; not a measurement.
{"material": "amorphous SiO₂/largely crystalline HfO₂ with an oxide layer of 75% Dy and 25% Sr", "family": "dipole layers between amorphous silica and largely crystalline hafnia", "design": {"dopant": "Dy", "codopant": "Sr", "share": 25}, "added_cations_1e14_per_cm2": {"Dy": 5.44, "Sr": 1.81}, "method": "Learned potentials made this structure. NEP89 quenched the two films, and PET-MAD relaxed them, and then, with every mass set to 25 u, melted the middle of the stack at 5000 K, held it at 3200 K for 4.5 ps, cooled it to 1400 K in 9 ps and then to 100 K, and relaxed it. r²SCAN in our DFT code at 500 eV (PAW, Γ point, dipole correction) then relaxed it for up to 12 steps, towards 0.12 eV/Å. Atoms tagged 0 stayed where the potentials put them, and those tagged 2 moved as one body. The undoped stacks' and crystalline oxides' values were calculated beforehand in our DFT code, with the same PAW files. A threshold shift is the vacuum step of a blank, which is the same stack with a layer of HfO₂, less this stack's. The learned potential is poor for open 4f shells, so it melted Y in place of Dy, and only the DFT relaxation tells the two apart. There Dy is trivalent, with its 4f electrons held in the core, so their levels are left out of the gap.", "check_against_measurements": "This method missed its check: for six elements, differences between mean shifts were 0.32 V off, where 0.25 was allowed and predicting no change gives 0.44. That supports a large change's direction, and not its size. The other quantities are unchecked. Measured with Dy alone, in other stacks: about −0.25 V from a 1 nm cap, of which an unknown share reached the interface (Van Elshocht et al., Journal of Vacuum Science and Technology B 27, 209, 2009). Measured with Sr alone, in other stacks: the most negative of five caps of unknown dose (Kirsch et al., Applied Physics Letters, 2008), whose shifts were 0.25 to 0.6 V in size (Sivasubramani et al., VLSI Symposium 2007).", "limits": "There is no silicon channel, gate metal or fixed charge, and the layer was put at the interface by hand. The potentials have no explicit long-range electrostatics. PET-MAD's energies favour large dipoles more than r²SCAN's do, so it probably exaggerates differences between layers. The slab's free faces can set its gap. The melt's height is fixed by an assumed volume for each oxide, which the added thickness mostly repeats.", "note": "This is one small glass. Its step scatters from glass to glass by 0.6 to 1.2 V, depending on the layer, so only the mean of many is a prediction. A state's shares are as our DFT code divides it among the atoms, and another division would give other shares.", "caution": "Some of these results are doubtful; see the notes after them.", "zero_of_the_shifts": "The blank only adds HfO₂ to HfO₂, which should shift nothing, yet its vacuum step lies 0.26 ± 0.05 V from that of the stack with no layer, for an unknown cause. So the zero of these shifts is unsure by about that much, and those from the blank were mostly more negative than the measured ones.", "threshold_shift_of_all_cells_V": {"mean": -0.654, "standard_error": 0.077, "cells": 128, "mean_from_the_stack_with_no_layer": -0.39}, "r2SCAN": {"vacuum_step_hafnia_less_silica_eV": -1.707, "slab_gap_eV": 3.271, "highest_filled_state_shares": {"O": 0.94, "Si": 0.03, "Hf": 0.0, "Dy": 0.02, "Sr": 0.0}, "lowest_empty_state_shares": {"O": 0.39, "Si": 0.0, "Hf": 0.61, "Dy": 0.0, "Sr": 0.0}, "threshold_shift_V": -0.148, "largest_force_left_eV_per_angstrom": 0.847, "dopants": {"Dy": {"effective_coordination_number": 5.26, "oxygen_bond_angstrom": 2.259, "share_of_its_oxygens_on_Si": 0.5, "share_of_its_oxygens_on_Hf": 0.54}, "Sr": {"effective_coordination_number": 6.29, "oxygen_bond_angstrom": 2.538, "share_of_its_oxygens_on_Si": 0.69, "share_of_its_oxygens_on_Hf": 0.38}}, "Si_O_Si_bridges": 42, "oxygens_on_one_Si": 13, "O_O_bonds": 0}, "structure_from_the_learned_potentials": {"cell_angstrom": [10.5, 10.5, 29.0], "elements": "O O O O O O O O O O Si O O Si O Si O Si Si Si O O Si O Si Si O O O O O O O O O Si Si Si Si O O O O Si Si Si Si O O O O O O Si O Si Si Si O Si Si O O O Si O O O O O O O Hf O O Hf O O O Hf Hf O Hf O Hf Hf Hf Hf O Hf O O Hf O O O Hf Hf Hf O O O O O O O O O O O O Hf Hf O Hf Hf O O O Hf O O Hf O O O O O Hf O O O O O O Hf O O Hf O O O O Hf O O O Dy O O O O Dy O O O O Dy Sr Dy Dy Sr Dy", "tags": "0000001010011001100101110011100000010111111100110101001010111010101111111112112222111122112121221122222111122212112212111111212121221221221122221111111111111111111", "positions_angstrom": [[5.554, 1.892, 6.161], [6.562, 4.452, 5.653], [10.26, 9.547, 7.599], [0.335, 1.472, 8.717], [4.855, 10.169, 7.526], [3.696, 0.195, 5.185], [8.386, 3.188, 13.367], [0.95, 10.071, 5.272], [5.018, 9.029, 12.532], [6.982, 8.707, 7.627], [5.445, 3.518, 6.455], [6.855, 7.392, 11.578], [3.027, 5.042, 15.355], [2.313, 3.588, 6.089], [0.058, 5.784, 7.864], [4.318, 6.408, 9.415], [0.355, 3.643, 12.593], [0.138, 5.9, 6.25], [1.889, 1.726, 8.321], [5.516, 8.248, 11.238], [4.656, 7.613, 8.431], [2.91, 5.717, 8.933], [5.033, 8.706, 14.154], [7.89, 4.109, 9.924], [2.177, 0.62, 5.645], [10.296, 10.442, 8.927], [8.392, 5.301, 12.04], [1.767, 1.152, 12.222], [8.884, 10.482, 12.347], [8.821, 9.131, 5.568], [3.919, 3.954, 5.998], [5.776, 3.847, 8.045], [0.394, 7.495, 5.9], [2.238, 0.575, 7.254], [6.264, 9.827, 5.385], [5.819, 1.847, 12.18], [7.304, 8.705, 6.013], [1.742, 5.806, 14.682], [1.236, 5.929, 9.125], [4.838, 7.127, 14.414], [8.761, 0.163, 9.569], [5.687, 5.555, 9.668], [4.293, 7.146, 10.915], [2.814, 1.95, 11.308], [7.601, 5.665, 6.095], [6.919, 4.729, 8.849], [8.307, 0.738, 11.028], [5.881, 1.76, 13.805], [7.612, 5.646, 7.718], [4.322, 1.586, 11.721], [9.173, 5.46, 5.649], [6.71, 0.852, 11.267], [2.057, 3.175, 7.636], [10.387, 9.056, 6.056], [0.547, 9.758, 10.155], [5.102, 0.3, 6.041], [8.394, 6.93, 11.939], [5.566, 8.991, 8.391], [0.889, 5.053, 10.443], [0.46, 8.255, 10.781], [8.04, 3.703, 11.635], [7.103, 7.134, 5.558], [8.733, 7.423, 13.45], [1.957, 2.213, 5.223], [1.449, 4.512, 11.905], [1.336, 4.87, 5.739], [5.756, 9.237, 9.975], [2.049, 5.602, 12.992], [2.797, 3.606, 11.532], [1.158, 7.47, 9.538], [2.732, 1.666, 9.691], [8.894, 2.282, 11.185], [5.083, 2.779, 18.44], [8.475, 9.45, 19.819], [8.282, 6.557, 19.787], [1.346, 7.161, 22.283], [10.228, 9.316, 18.003], [4.557, 4.48, 19.383], [8.345, 5.796, 23.758], [10.096, 4.496, 23.387], [4.848, 1.912, 22.286], [4.848, 5.793, 23.755], [10.218, 5.521, 19.619], [6.949, 3.785, 18.904], [8.284, 2.562, 17.755], [8.601, 8.094, 18.112], [6.594, 9.745, 23.385], [6.598, 4.5, 23.386], [3.126, 6.911, 18.122], [6.757, 0.071, 19.737], [6.594, 8.272, 21.993], [10.021, 1.448, 17.971], [1.345, 1.91, 22.287], [9.697, 3.919, 18.678], [1.344, 8.601, 23.808], [8.343, 0.543, 23.762], [4.82, 8.225, 18.534], [10.08, 0.263, 19.63], [10.093, 9.747, 23.386], [3.096, 3.022, 22.001], [10.096, 3.022, 21.999], [8.342, 8.602, 23.805], [4.849, 3.353, 23.812], [9.437, 7.606, 10.9], [1.378, 7.003, 20.159], [4.865, 6.956, 20.177], [5.372, 3.25, 16.502], [4.842, 0.543, 23.757], [10.096, 8.272, 21.996], [3.095, 8.274, 21.995], [3.247, 1.815, 18.108], [8.345, 7.16, 22.28], [3.065, 5.732, 19.738], [8.3, 4.012, 16.352], [4.844, 7.161, 22.281], [3.097, 4.496, 23.388], [1.328, 1.661, 20.069], [1.346, 5.792, 23.756], [6.626, 9.063, 18.145], [6.455, 5.55, 19.575], [6.406, 9.318, 14.768], [6.506, 4.984, 14.573], [1.43, 8.257, 18.449], [5.98, 6.499, 17.876], [8.346, 3.353, 23.812], [8.533, 7.757, 16.186], [10.093, 5.744, 21.8], [4.86, 9.654, 19.96], [8.346, 1.91, 22.287], [4.811, 1.677, 20.206], [1.345, 3.35, 23.815], [3.088, 0.495, 21.801], [0.032, 10.41, 14.504], [3.096, 5.745, 21.801], [10.091, 0.494, 21.802], [3.137, 0.388, 19.649], [4.845, 8.601, 23.809], [6.593, 0.495, 21.801], [7.119, 3.06, 14.877], [1.412, 9.652, 19.878], [1.342, 0.542, 23.76], [6.597, 5.745, 21.798], [6.598, 3.023, 21.998], [3.094, 9.748, 23.386], [7.811, 1.507, 15.994], [1.566, 4.516, 19.441], [3.812, 9.606, 14.748], [8.583, 9.384, 14.463], [10.338, 6.813, 18.137], [8.36, 1.51, 20.099], [0.351, 5.11, 15.133], [6.487, 1.307, 18.184], [1.17, 2.82, 18.191], [6.364, 3.385, 11.837], [3.187, 9.442, 18.047], [1.218, 8.269, 12.156], [1.652, 7.389, 15.034], [8.85, 5.794, 15.056], [4.731, 5.278, 12.64], [4.986, 5.549, 16.002], [1.772, 9.235, 13.931], [5.301, 0.601, 15.946], [10.281, 1.667, 13.071]]}, "structure_after_r2SCAN": {"cell_angstrom": [10.5, 10.5, 29.0], "elements": "O O O O O O O O O O Si O O Si O Si O Si Si Si O O Si O Si Si O O O O O O O O O Si Si Si Si O O O O Si Si Si Si O O O O O O Si O Si Si Si O Si Si O O O Si O O O O O O O Hf O O Hf O O O Hf Hf O Hf O Hf Hf Hf Hf O Hf O O Hf O O O Hf Hf Hf O O O O O O O O O O O O Hf Hf O Hf Hf O O O Hf O O Hf O O O O O Hf O O O O O O Hf O O Hf O O O O Hf O O O Dy O O O O Dy O O O O Dy Sr Dy Dy Sr Dy", "tags": "0000001010011001100101110011100000010111111100110101001010111010101111111112112222111122112121221122222111122212112212111111212121221221221122221111111111111111111", "positions_angstrom": [[5.554, 1.892, 6.161], [6.562, 4.452, 5.653], [10.26, 9.547, 7.599], [0.335, 1.472, 8.717], [4.855, 10.169, 7.526], [3.696, 0.195, 5.185], [8.56, 3.402, 13.101], [0.95, 10.071, 5.272], [5.469, 8.938, 12.538], [6.982, 8.707, 7.627], [5.445, 3.518, 6.455], [6.906, 7.32, 11.078], [2.88, 4.874, 15.607], [2.313, 3.588, 6.089], [0.058, 5.784, 7.864], [4.313, 6.4, 9.388], [0.562, 3.676, 12.636], [0.138, 5.9, 6.25], [1.889, 1.726, 8.321], [5.579, 8.245, 11.115], [4.656, 7.613, 8.431], [2.945, 5.67, 8.888], [5.017, 8.574, 14.083], [7.997, 4.181, 9.842], [2.177, 0.62, 5.645], [10.296, 10.442, 8.927], [8.523, 5.44, 11.9], [1.823, 1.209, 12.261], [8.777, 10.622, 12.254], [8.821, 9.131, 5.568], [3.919, 3.954, 5.998], [5.776, 3.847, 8.045], [0.394, 7.495, 5.9], [2.238, 0.575, 7.254], [6.264, 9.827, 5.385], [5.93, 1.874, 11.948], [7.304, 8.705, 6.013], [1.875, 5.809, 14.673], [1.283, 5.944, 9.074], [4.768, 7.001, 14.267], [8.773, 0.144, 9.488], [5.648, 5.5, 9.686], [4.3, 7.196, 10.876], [2.846, 1.993, 11.293], [7.601, 5.665, 6.095], [6.919, 4.729, 8.849], [8.337, 0.843, 10.874], [6.248, 1.56, 13.516], [7.612, 5.646, 7.718], [4.367, 1.645, 11.728], [9.173, 5.46, 5.649], [6.729, 0.995, 10.864], [2.057, 3.175, 7.636], [10.387, 9.056, 6.056], [0.597, 9.779, 10.135], [5.102, 0.3, 6.041], [8.42, 7.051, 11.599], [5.566, 8.991, 8.391], [0.985, 5.207, 10.499], [0.509, 8.219, 10.57], [8.174, 3.796, 11.487], [7.103, 7.134, 5.558], [8.575, 7.723, 13.054], [1.957, 2.213, 5.223], [1.601, 4.592, 11.921], [1.336, 4.87, 5.739], [5.664, 9.347, 9.949], [2.346, 5.613, 13.036], [2.898, 3.66, 11.458], [1.305, 7.521, 9.346], [2.735, 1.667, 9.694], [9.005, 2.343, 11.04], [5.801, 2.753, 17.854], [9.289, 9.497, 19.151], [8.976, 6.567, 19.09], [2.063, 7.154, 21.513], [10.92, 9.348, 17.16], [5.171, 4.608, 18.328], [9.062, 5.788, 22.989], [10.813, 4.489, 22.618], [5.565, 1.905, 21.516], [5.565, 5.786, 22.985], [10.945, 5.535, 18.911], [7.584, 3.744, 18.372], [9.023, 2.575, 17.166], [9.34, 8.105, 17.5], [7.311, 9.738, 22.615], [7.316, 4.492, 22.616], [3.895, 6.95, 17.313], [7.514, 0.069, 18.983], [7.311, 8.265, 21.223], [10.825, 1.516, 17.206], [2.062, 1.903, 21.517], [10.416, 3.958, 17.93], [2.062, 8.594, 23.038], [9.061, 0.536, 22.992], [5.589, 8.323, 17.638], [10.894, 0.264, 18.812], [10.811, 9.74, 22.616], [3.814, 3.015, 21.231], [10.813, 3.015, 21.23], [9.06, 8.595, 23.035], [5.566, 3.345, 23.042], [9.47, 7.623, 10.519], [2.079, 7.02, 19.391], [5.572, 6.998, 19.391], [5.611, 3.162, 15.89], [5.559, 0.536, 22.988], [10.813, 8.265, 21.226], [3.813, 8.266, 21.226], [3.92, 1.762, 17.418], [9.062, 7.153, 21.51], [3.729, 5.854, 18.993], [8.501, 4.089, 15.923], [5.562, 7.154, 21.511], [3.814, 4.489, 22.618], [2.039, 1.659, 19.339], [2.064, 5.784, 22.986], [7.459, 9.051, 17.58], [7.129, 5.609, 18.794], [6.191, 9.151, 15.067], [6.582, 4.98, 14.219], [2.104, 8.183, 17.339], [6.696, 6.515, 17.088], [9.064, 3.346, 23.042], [8.949, 7.813, 15.629], [10.81, 5.736, 21.03], [5.562, 9.674, 19.146], [9.063, 1.903, 21.517], [5.507, 1.672, 19.493], [2.062, 3.343, 23.045], [3.805, 0.487, 21.031], [0.041, 10.338, 14.262], [3.813, 5.738, 21.031], [10.808, 0.487, 21.032], [3.802, 0.318, 18.882], [5.562, 8.594, 23.039], [7.31, 0.488, 21.031], [7.323, 3.056, 14.587], [2.139, 9.632, 18.937], [2.06, 0.535, 22.99], [7.314, 5.737, 21.028], [7.316, 3.016, 21.228], [3.811, 9.741, 22.616], [8.632, 1.585, 15.262], [2.266, 4.528, 18.844], [3.712, 9.535, 14.279], [8.466, 9.608, 14.298], [11.025, 6.825, 17.445], [9.087, 1.552, 19.279], [0.326, 5.423, 14.739], [7.198, 1.315, 17.418], [1.954, 2.934, 17.456], [6.473, 3.424, 11.696], [3.954, 9.515, 17.176], [1.126, 8.058, 12.003], [1.969, 7.431, 15.145], [8.807, 5.87, 14.436], [4.943, 5.26, 12.362], [5.091, 5.414, 15.777], [1.675, 9.215, 13.648], [4.834, 0.777, 15.356], [10.237, 1.734, 13.086]]}, "notes_on_the_results": {"known_limit": "Where our DFT code holds a lanthanide's 4f shell in the core, it uses pslibrary's PAW files with an added f projector. That projector was set by agreement with VASP, so a repeat in VASP isn't wholly independent. "}, "run_times": ["melt and quench of 2 cells with the learned potential PET-MAD, 64 runs (163 atoms): 3,008 to 5,317 s each on 4 vCPUs (AMD EPYC, Intel Xeon).", "r²SCAN relaxation in our DFT code, 128 runs (163 atoms): 132 to 800 s each on 16 vCPUs (AMD EPYC, Intel Xeon).", "HSE06 single point in our DFT code, 4 runs (163 atoms): 485 to 1,202 s each on 16 vCPUs (AMD EPYC, Intel Xeon)."]}